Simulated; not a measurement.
{"formula": "Cr2Rh3Ir3", "space_group": "P-6m2", "property": "orbital make-up of the electronic states", "method": {"name": "r²SCAN, with Löwdin's projections of the states", "program": "our DFT code", "known_error": "In our tests on 61 crystals, our DFT code and VASP agreed within 0.05 eV on a centre and 1 point on a share nine times in ten, but another choice of orbitals often changes a share by 10 to 60% of itself, and typically moves a centre by 0.1 eV, or by 0.3 for an early metal's d and 0.7 for a metal's p."}, "notes": ["Our DFT code projects the states on free atoms' orbitals, made orthogonal by Löwdin's method, and our own script averages over energy, so counts and shares are approximate.", "A shell's centre is the mean energy of the middle 80% of its filled states, over all its element's atoms, and its marks are the means around their 10% and 90% points. Its count includes its share of the bonds, so a formally empty shell has one too.", "Energies are from the Fermi level, and states are counted down to −12 eV, or −17 for Cr 3d. A shell may have gaps between its marks, so its centre is a mean and needn't be a level. Weight in a distant band can pull a mark far out, and the centre too.", "Densities of states are of both spins, and are converged to about 5%, except beside narrow peaks and in dips. Those at the Fermi level are averaged over about 0.1 eV, so beside a steep edge they take in its tail.", "The rest of the states lies in shells that aren't named, such as most elements' outer s, or in no orbital, as between the atoms. Most metals' empty p shells aren't projected on, so their neighbours' counts and shares take in part of that weight.", "These states are calculated without spin–orbit coupling, which would split Ir 5d.", "The remaining notes are on the crystal's structure and ground state.", "r²SCAN puts the magnetic metals Cr, Fe and Co too low in energy beside many of their compounds, so one that has been made can seem unstable, most of all where that element is among its competing phases.", "r²SCAN can give a metal moments that are too large, or that the real one lacks, and can choose the wrong order."], "caution": "The crystal's structure or ground state is in some doubt; see the notes after the results.", "structure": {"cell": {"a": 5.397, "c": 4.312}, "sites": [["Cr", "1a", 0, 0, 0], ["Cr", "1d", "1/3", "2/3", 0.5], ["Rh", "3j", 0.4992, 0.5008, 0], ["Ir", "3k", 0.8347, 0.1653, 0.5]], "relaxed_in": "r²SCAN", "starting_structure": "a calculated one from the Open Quantum Materials Database"}, "values": {"filled_shells": {"Cr 3d": {"electrons_per_atom": 5.0, "centre_eV": -2.44, "lower_mark_eV": -5.5, "upper_mark_eV": -0.5}, "Rh 4d": {"electrons_per_atom": 8.2, "centre_eV": -3.34, "lower_mark_eV": -5.8, "upper_mark_eV": -1.0}, "Ir 5d": {"electrons_per_atom": 7.8, "centre_eV": -3.77, "lower_mark_eV": -6.2, "upper_mark_eV": -1.0}}, "states_at_the_fermi_level_per_eV_per_atom": 0.89, "mean_states_per_eV_per_atom_in_ranges_from_the_fermi_level": {"−1.5 to 0 eV": 0.99, "−0.3 to 0 eV": 0.81, "0 to 0.3 eV": 0.97, "0 to 1.5 eV": 0.98}, "shares_at_the_fermi_level_percent": {"Rh 4d": 36, "Ir 5d": 29, "Cr 3d": 28, "the rest": 6}, "states_at_the_fermi_level_per_eV_per_atom_of_its_element": {"Cr 3d": 0.99, "Rh 4d": 0.86, "Ir 5d": 0.7}}, "ground_state": {"method": "r²SCAN", "program": "our DFT code", "energy_above_hull_meV_per_atom": 30, "magnetic_order": "ferrimagnetic", "kind_of_order_is_decided_in_this_method": false}, "notes_on_the_results": {"notes": ["Within 1.5 eV of the Fermi level the density of states, per eV and atom and averaged over about 0.1 eV, is highest (1.27) at +0.55 eV. Within 1.5 eV of the Fermi level it is lowest (0.54) at +1.30 eV.", "The remaining notes are on the crystal's structure and ground state.", "The magnetic order is undecided, since the lowest states are too close to rank with confidence.", "In its magnetic order, a distortion shifts atoms by up to 0.01 Å, which is averaged out in the structure that is given."]}, "run_times": {"this_property": ["Our DFT code, r²SCAN single point with density of states (32 atoms, 112 k-points, 672-point k-mesh for the density of states, spin-polarised): 29 min on 16 vCPUs (AMD EPYC)."]}}